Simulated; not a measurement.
{"formula": "In7Te10", "space_group": "R32", "property": "large polarons", "method": {"name": "r²SCAN+rVV10, by Fröhlich's model and Feynman's solution of it, from the band masses, the Born charges and the vibrations at Γ, with the response to a field in r²SCAN", "program": "dft", "known_error": "In our tests on six simple semiconductors and halides, the electrons' coupling lay within 20% of the value that follows from measurements in five (listed by Devreese, arXiv:cond-mat/0004497) and was half of it in CuCl (whose measured phonon we took from memory), and holes, edges of d or f bands and compounds of Pb, Bi or Po weren't tested."}, "notes": ["Spin–orbit coupling is left out. Where an edge is made of the levels of In or Te, other than s levels, it can change that carrier's mass severalfold, and the other values change with the mass.", "Masses are in electron masses, at the polar phonons' energy from each band edge, and α is the Fröhlich coupling. The model leaves out short-range forces, which can trap a carrier whatever its α.", "Here k is in the reciprocal vectors of the cell that is given.", "The remaining notes are on the crystal's structure and ground state.", "The gap in r²SCAN+rVV10 is typically 20 to 30% too narrow, by our tests.", "With spin–orbit coupling a gap in r²SCAN+rVV10 is usually too narrow, so it needn't be nearer the real one than the gap without."], "caution": "Some of these results are doubtful; see the notes after them.", "values": {"electron_frohlich_coupling": null, "electron_polaron_binding_meV": null, "electron_polaron_mass_m_e": null, "hole_frohlich_coupling": null, "hole_polaron_binding_meV": null, "hole_polaron_mass_m_e": null, "mean_longitudinal_polar_phonon_meV": null}, "structure": {"cell": {"a": 14.998, "c": 19.016}, "sites": [["In", "6c", 0, 0, 0.073], ["In", "18f", -0.001, 0.5789, 0.2512], ["In", "18f", 0.0833, 0.8884, 0.2699], ["Te", "6c", 0, 0, 0.3362], ["Te", "9d", 0.402, 0, 0], ["Te", "9e", 0.8366, 0, 0.5], ["Te", "18f", 0.0297, 0.5642, 0.398], ["Te", "18f", 0.0444, 0.1933, 0.1299]], "relaxed_in": "r²SCAN+rVV10", "starting_structure": "a measured one from the Crystallography Open Database"}, "ground_state": {"method": "r²SCAN+rVV10", "program": "dft", "energy_above_hull_meV_per_atom": 0, "magnetic_order": "none"}, "notes_on_the_results": {"notes": ["A polar vibration is so soft that the coupling depends on small errors in the forces. The lowest polar one lies at 24 cm⁻¹, and its kinetic energy is 95% Te. Adding (2.5 meV)² to the square of each vibration's energy changes the coupling by more than our limit of 8%.", "ε∞ is 8.42 and ε₀ is 12.1, and 1/ε∞ − 1/ε₀, as a mean over directions, is 0.0356. The longitudinal polar modes that screen most lie between 3 and 24 meV. One mean stands for them only roughly. Of all this, only ε∞ counts as a value.", "Electrons, at Γ: the conductivity mass is 0.17, and α uses ⟨√m⟩² = 0.17. Summed over the polar modes, α is 0.49, and with a mean phonon of 14 meV the length √(ħ/2mω) is 40.1 Å. The polaron is bound by 6.9 meV, and its mass is 0.19. None of these numbers for the electrons counts as a value, since they rest on that soft vibration, and since in r²SCAN+rVV10 another valley at a point near k = (0.33, 0, 0.49), or a flat stretch of the band, lies within 0.05 eV of their edge, and the model leaves that out.", "Holes, at a point near k = (0.33, 0, 0): the conductivity mass is 2.3, and α uses ⟨√m⟩² = 2.8. Summed over the polar modes, α is 1.95, and with a mean phonon of 14 meV the length √(ħ/2mω) is 9.9 Å. The polaron is bound by 28.0 meV, and its mass is 3.7. With the band's anisotropy, the coupling is taken to add to the polaron's mass as α = 2.41 would in a round band. By direction and band, the masses run from about 1.4 to 7.4 or more, so one mass stands for them only roughly. None of these numbers for the holes counts as a value, since they rest on that soft vibration.", "With so narrow a calculated gap, ε∞ and a light band's mass can be far off, and the polarons' values with them.", "The remaining notes are on the crystal's structure and ground state.", "The ground state's band edges weren't searched for again with spin–orbit coupling, so its gap with that may be too wide."]}, "run_times": {"this_property": ["r²SCAN+rVV10 finite-difference Γ-point phonons with their ground state (34 atoms, 3×3×3 k-mesh): 16 min on 16 vCPUs (AMD EPYC).", "r²SCAN DFPT permittivity and Born charges with their ground state (34 atoms, 3×3×3 k-mesh, further k-points of its own for the field's response): 5.3 min on 16 vCPUs (AMD EPYC).", "r²SCAN+rVV10 single point with band energies, 5 runs (34 atoms, 3×3×3 k-mesh): from 22 s (bands at 1 k-point) to 5.0 min (bands at 204 k-points) on 16 vCPUs (AMD EPYC), summing to 9.3 min.", "Together these used 8.2 vCPU-hours."]}}